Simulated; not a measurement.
{"formula": "InF3", "space_group": "R-3c", "property": "an insulator's quasiparticle gap, as photoemission measures it", "method": {"name": "G₀W₀, starting from the crystal as relaxed in r²SCAN", "program": "dft", "settings": {"start": "HSE06"}, "as_run": ["G₀W₀ from HSE06, by the DFT code, on the structure that r²SCAN relaxed in the DFT code, with the screening's full dependence on frequency and without spin–orbit coupling or phonons."], "by_quantity": ["band gap, least direct gap: G₀W₀ from HSE06"], "in_general": "One step of many-body perturbation theory corrects a starting functional's band edges for screened exchange and correlation. Excitons, phonons and spin–orbit coupling, which usually lower absorption edges, are left out. Started from r²SCAN it averaged 0.1 eV above 24 simple solids' measured gaps, and started from HSE06 0.3, scattering by 0.2. From r²SCAN, shallow filled d levels left gaps too narrow, by 1.4 eV in CuCl and 0.5 in ZnO, probably partly because our basis is incomplete. The DFT code calculates the quasiparticle levels. Our own scripts extrapolate them in plane waves and k-points, interpolate the corrections onto the crystal's denser bands, and for heavy atoms may estimate spin–orbit coupling from its effect in r²SCAN."}, "notes": ["G₀W₀ from HSE06, by the DFT code, on the structure that r²SCAN relaxed in the DFT code, with the screening's full dependence on frequency and without spin–orbit coupling or phonons."], "structure": {"cell": {"a": 5.296, "c": 14.602}, "sites": [["In", "6b", 0, 0, 0], ["F", "18e", 0.3671, 0, 0.25]], "relaxed_in": "r²SCAN", "starting_structure": "a measured one from the Crystallography Open Database"}, "values": {"band_gap_by_G₀W₀_from_HSE06_in_eV": 9.06, "least_direct_gap_by_G₀W₀_from_HSE06_in_eV": 9.13, "excess_of_the_least_direct_gap_over_the_band_gap_by_G₀W₀_from_HSE06_in_eV": 0.06}, "notes_on_the_results": {"notes": ["Band gap by G₀W₀: 9.06 eV, indirect, from the zone-boundary point k = (0, 0.5, 1) to Γ. The least direct gap is 9.13 eV, at Γ. Here k is in the reciprocal axes of the conventional cell.", "In HSE06, G₀W₀'s two edge states lie 6.46 eV apart. With bare exact exchange in place of HSE06's exchange and correlation they would lie 16.1 eV apart, so screening takes back 7.0 eV. The quasiparticles' weights Z are 0.83 at the top and 0.89 at the bottom.", "Convergence: 64 k-points, with the screening and the empty bands cut off at 100 eV, give an unconverged 8.47 eV. Extrapolating the mesh, from 27 and 64 points, changes that by −0.02 eV. Extrapolating the basis, by runs with harder PAW files and cutoffs of up to 400 eV on a coarser mesh, from r²SCAN, and by a remainder that is fitted to higher cutoffs in small cells, changes it by +0.61 eV. The numerical error is about ±0.10 eV, mostly from the basis.", "Spin–orbit coupling changes r²SCAN's gap by under 0.02 eV."], "on_the_method": {"caveats": ["The numerical error is about ±0.10 eV, mostly from the basis."], "uncertainty_of_the_calculation": {"band gap": "0.1 eV"}}}, "run_times": {"this_calculation": ["G₀W₀@HSE06 quasiparticle energies with their ground state, 2 runs (8 atoms, 303 bands, 100 eV screening cutoff): 1.7 min (3×3×3 k-mesh) and 5.0 min (4×4×4 k-mesh) on 4 vCPUs (AMD EPYC).", "G₀W₀@r²SCAN quasiparticle energies with their ground state, 3 runs (8 atoms, 4 k-points): from 5 s (303 bands, 100 eV screening cutoff) to 82 s (1,168 bands, 260 eV screening cutoff) on 4 vCPUs (AMD EPYC), summing to 1.9 min.", "G₀W₀@r²SCAN quasiparticle energies with their ground state (8 atoms, 4 k-points, 2,190 bands, 400 eV screening cutoff): 2.3 min on 16 vCPUs (AMD EPYC).", "r²SCAN single point with band energies (8 atoms, 108 k-points, bands at 12 k-points): 3 s on 4 vCPUs (AMD EPYC).", "r²SCAN+SOC single point with band energies (8 atoms, 108 k-points, with a search for the band edges over many further k-points): 25 s on 16 vCPUs (Intel Xeon).", "Together these used 78 vCPU-minutes."]}}